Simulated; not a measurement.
{"formula": "Hf2Ta3Ru", "space_group": "P6_3/mmc", "property": "optical response and colour of a metal", "method": {"name": "r²SCAN", "program": "dft", "known_error": "In our tests on 21 metals, its reflectance near 633 nm missed the measured one by 4 percentage points in the median, but by 19 to 28 in copper, TiN and AuAl₂, and in an earlier test by 38 in VN."}, "notes": ["The spectrum is that of independent particles, without local fields or spin–orbit coupling. The free electrons' damping isn't calculated, but taken as 0.1 eV. The transitions between bands are smeared by 0.1 eV, and their lifetimes, which would smooth peaks and dips, are left out.", "A reflectance is a flat surface's at normal incidence, and the colour is that of its mirror reflection in daylight. They and ε are means over polarisations. The film is free-standing and has that mean ε, and the sunlight is AM1.5G. The sphere is far smaller than the wavelength, and a value for a range is a mean over photon energy.", "The lowest plasmon is taken as the first energy at which ε₁ rises through zero with an ε₂ under 2, or under 5 if that zero is sharp. The strongest peak of energy loss can lie far higher. Over 8 eV ε₁ often grazes zero, so the plasmon can be many eV wide, and another zero could have counted. Its energy hasn't been tested against measurement."], "values": {"unscreened_plasma_energy_of_free_electrons_eV": 3.03, "least_unscreened_plasma_energy_over_polarisations_eV": 2.07, "polarisation_of_plasmon_and_onset": "across c", "lowest_plasmon_eV": 19.39, "interband_onset_eV": null, "reflectance_percent": {"450 nm": 52, "550 nm": 62, "633 nm": 64, "650 nm": 64}, "permittivity_at_633_nm": {"ε1": -4.6, "ε2": 34}, "interband_ε2": {"0.5 eV": 65, "0.75 eV": 55, "1 eV": 46, "1.25 eV": 49, "1.5 eV": 39, "2 eV": 33, "3 eV": 14, "5 eV": 9.6}, "plasmonic_quality_−ε1/ε2_at_633_nm": 0.14, "colour_CIELAB": {"L*": 83, "a*": -1, "b*": 9, "C*": 9}, "sunlight_absorbed_by_an_opaque_piece_percent": 38, "daylight_through_a_10_nm_film_percent": 17, "width_of_hyperbolic_range_eV": 0.0, "absorption_of_a_small_sphere_in_water_um2_per_um3": {"400 to 700 nm": 14, "700 to 1350 nm": 3.3}, "mean_interband_ε2_from_800_to_2500_nm": 50}, "structure": {"cell": {"a": 5.574, "c": 8.438}, "sites": [["Hf", "4f", "1/3", "2/3", 0.0614], ["Ta", "6h", 0.8317, 0.6634, 0.25], ["Ru", "2a", 0, 0, 0]], "relaxed_in": "r²SCAN", "starting_structure": "a guess, made by putting other elements into another crystal's structure, and relaxing or resizing it with learned potentials"}, "ground_state": {"method": "r²SCAN", "program": "dft", "energy_above_hull_meV_per_atom": 8, "magnetic_order": "none"}, "notes_on_the_results": {"notes": ["The free electrons' plasma energy is 3.03 eV (3.4 across c and 2.1 along c). The plasmon is given for light polarised across c, where the crystal conducts best. That polarisation's ε₁ first rises through zero at 0.51 eV, but with an ε₂ of 72 that is too damped to count as a plasmon. The lowest zero that is sharp, or has little loss, is the plasmon at 19.39 eV.", "For light polarised across c, the ε₂ of the transitions between bands is already over 1 at 0.3 eV, the lowest energy that is looked at, so no onset is given. A clear window, in which it stays under 1 just above the plasmon, is looked for only where the plasmon lies under 5 eV.", "Between 0.5 and 5 eV, a small sphere of it in water absorbs with its most prominent peak at 3.15 eV, where its cross-section for each volume is 23 μm² per μm³ and ε is 1.5 + 11i for the polarisation that absorbs most. By 5 eV that cross-section has risen further, to 53. The sphere's plasmon needs ε₁ near −3.5 and a small ε₂.", "From 2.95 eV to 3.96 eV, ε₁ is negative for one polarisation and positive for another, and that is the widest of several such stretches. But to count as hyperbolic it has to be larger in size than ε₂ in both, and no such range is 0.05 eV wide. Within that stretch it comes nearest at 3.72 eV, where ε is 3.3 + 15i across c and −5.1 + 17i along c."]}, "run_times": {"this_property": ["r²SCAN single point with independent-particle optics (12 atoms, 320 k-points, 235 bands, k·p interpolation between the k-points): 2.3 min on 4 vCPUs (AMD EPYC)."]}}